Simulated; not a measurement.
{"formula": "Tc2Br8F", "space_group": "P-1", "property": "magnetic ground state among collinear orders", "method": {"name": "r²SCAN+rVV10", "program": "dft", "known_error": "On oxides and halides that come out as metals without a U in our tests, it told rightly whether a magnet has a net moment or is an antiferromagnet in 25 of 44, and gave moments to 32 of 38 that have no magnetic order. Its competing phases and elements may have used any of our builds. Put on one zero, their energies agreed within 0.13 meV per atom in nine of ten, but about one magnetic run in fifty ended in another state."}, "notes": ["The moments are spins alone, and a site's is that within a sphere whose radius is about 0.4 of its atom's shortest bond. That holds only a third to three quarters of a 4d or 5d ion's spin.", "A label such as Br3 counts that element's sites, in the structure's order.", "The polarisation is averaged over about 0.1 eV.", "Without a U, r²SCAN+rVV10 can turn an insulating oxide or halide with moments into a metal.", "r²SCAN+rVV10 can give a metal moments that are too large, or that the real one lacks, and can choose the wrong order."], "caution": "Some of these results are doubtful; see the notes after them.", "structure": {"cell": {"a": 6.716, "b": 6.982, "c": 7.278, "alpha": 104.38, "beta": 108.96, "gamma": 90.49}, "sites": [["Tc", "2i", 0.0891, 0.7203, 0.9372], ["Br", "2i", 0.1754, 0.3705, 0.882], ["Br", "2i", 0.2188, 0.3588, 0.3706], ["Br", "2i", 0.3198, 0.8142, 0.7781], ["Br", "2i", 0.3527, 0.8166, 0.275], ["F", "1a", 0, 0, 0]], "relaxed_in": "r²SCAN+rVV10", "starting_structure": "a calculated one from the Alexandria database"}, "values": {"magnetic_order": "ferromagnetic", "kind_of_order_is_decided_in_this_method": true, "net_moment_μB_per_formula_unit": 5.0, "magnetisation_T": 0.19, "site_moments_μB": {"Tc": 1.53, "Br3": 0.07, "F": 0.09}, "spin_polarisation_at_fermi_level_percent": 100, "whole_band_gap_of_the_insulating_spin_eV": 1.32, "list_of_orders": [{"order": "parallel spins", "energy_meV_per_magnetic_atom": 0}, {"order": "spins opposed in all of the Tc–Tc pairs at 4.07 Å, none at 6.05 Å and all at 6.26 Å", "energy_meV_per_magnetic_atom": 11.5}, {"order": "spins opposed in all of the Tc–Tc pairs at 4.07 Å, all at 6.05 Å and all at 6.26 Å", "energy_meV_per_magnetic_atom": 12.7}, {"order": "spins opposed in none of the Tc–Tc pairs at 4.07 Å, all at 6.05 Å and none at 6.26 Å", "energy_meV_per_magnetic_atom": 13.2}]}, "ground_state": {"method": "r²SCAN+rVV10", "program": "dft", "energy_above_hull_meV_per_atom": 55}, "notes_on_the_results": {"notes": ["By their coarse meshes of k-points, the list's energies can be several meV off.", "The crystal's relaxation began in space group C2/m with 11 atoms in the primitive cell, and didn't keep that symmetry.", "The pairs that F bridges at over 140° are Tc–F–Tc at 4.07 Å (180°).", "This is the lowest state found from 38 collinear starts. The list's distances and energies, per Tc, are from rougher runs with fewer k-points, on one structure close to the final one. The list leaves out further states, from +15.0 up.", "Parallel spins gain 64 meV per Tc by a distortion that changes the crystal's symmetry, to which an opposed order led.", "The ground state's Fermi level lies about 0.3 eV below a gap of about 0.6 eV, with 1 hole between them for every 11 atoms. It is a half-metal, with its gap in the minority spin."]}}